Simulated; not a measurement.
{"formula": "YMnIn5", "space_group": "P4/mmm", "property": "relaxed structure and formation energy", "method": {"name": "r²SCAN", "program": "dft", "known_error": "On magnetic metals in our tests, it missed measured formation enthalpies by 0.08 eV per atom and volumes by 2% on average. Its competing phases and elements may have used any of our builds. Put on one zero, their energies agreed within 0.13 meV per atom in nine of ten, but about one magnetic run in fifty ended in another state."}, "notes": ["A learned potential took the relaxation's first steps, and DFT finished it. No distortion of lower symmetry was looked for, except any that an order of spins or orbitals brings, so the crystal may be unstable against one.", "The hull is built from a list of measured and predicted phases of these elements, in the same method. Most of those were relaxed by a learned potential and then loosely by DFT, which in a few left the potential's cell as it was.", "In our tests the cohesive energies of 22 transition metals missed by 0.4 eV per atom on average, and a compound carries its elements' errors in proportion.", "The states at the Fermi level are averaged over about 0.1 eV.", "A label such as In1 counts that element's sites, in the structure's order.", "Our list of phases has no other structure of this formula, so none was compared.", "r²SCAN can give a metal moments that are too large, or that the real one lacks, and can choose the wrong order."], "values": {"formation_energy_eV_per_atom": -0.325, "energy_above_hull_meV_per_atom": 0, "cohesive_energy_eV_per_atom": 3.09, "band_gap_eV": 0.0, "states_at_fermi_level_per_eV_per_atom": 0.39, "unenhanced_sommerfeld_coefficient_mJ_per_K2_per_mol_of_atoms": 0.92, "density_g_per_cm3": 7.19, "volume_Å3_per_atom": 23.69, "magnetic_order": "antiferromagnetic", "kind_of_order_is_decided_in_this_method": true, "net_moment_μB_per_formula_unit": 0.0, "dimensions_of_bonding": 3, "is_polar": false, "nearest_neighbours_Å": {"Mn–In": 2.79, "In–In": 3.02, "Y–In": 3.25}, "neighbours": {"Y": "12 In (8 at 3.25 and 4 at 3.32 Å)", "Mn": "8 In at 2.79 Å [cube]", "In1": "8 In at 3.25 Å and 4 Y at 3.32 Å [cuboctahedron]", "In2": "2 Mn at 2.79 Å, 7 In (1 at 3.02, 2 at 3.25 and 4 at 3.32 Å) and 2 Y at 3.25 Å"}, "shortest_distances_of_other_pairs_Å": {"Y–Mn": 3.76}, "lowest_mixture_of_other_formulas": [{"formula": "YIn3", "space_group": "Pm-3m", "share_of_atoms": 0.571, "formation_energy_eV_per_atom": -0.528, "structure_is_from": "the Materials Project"}, {"formula": "Mn2In3", "space_group": "P-3m1", "share_of_atoms": 0.286, "formation_energy_eV_per_atom": -0.052, "structure_is_by_analogy": true}, {"formula": "MnIn4", "space_group": "Im-3m", "share_of_atoms": 0.143, "formation_energy_eV_per_atom": -0.039, "structure_is_by_analogy": true}], "energy_above_that_mixture_meV_per_atom": -3}, "structure": {"cell": {"a": 4.696, "c": 7.52}, "sites": [["Y", "1a", 0, 0, 0], ["Mn", "1b", 0, 0, 0.5], ["In", "1c", 0.5, 0.5, 0], ["In", "4i", 0, 0.5, 0.299]], "relaxed_in": "r²SCAN", "before_relaxation": {"source": "a calculated one from the Alexandria database", "space_group": "P4/mmm", "cell": {"a": 4.683, "c": 7.584}, "sites": [["Y", "1a", 0, 0, 0], ["Mn", "1b", 0, 0, 0.5], ["In", "1c", 0.5, 0.5, 0], ["In", "4i", 0, 0.5, 0.2988]]}}, "notes_on_the_results": {"notes": ["The formation energy is relative to hcp Y (ferromagnetic in r²SCAN, unlike the real metal; the moments lower that metal by about 40 meV per Y atom), antiferromagnetic δ-Mn (lower in r²SCAN than its usual form) and tetragonal In.", "The relaxed crystal is itself among the listed phases, one built by analogy."]}, "run_times": {"relaxation_and_ground_state": ["The learned potential PET-OMat, first guess at the structure, which DFT may not use (7 atoms): 9 s on 4 vCPUs (AMD EPYC).", "r²SCAN single point, 8 runs (spin-polarised): from 10 s (7 atoms, 75 k-points) to 43 s (14 atoms, 144 k-points, light settings) on 4 vCPUs (Intel Xeon), summing to 3.4 min.", "r²SCAN single point, 3 runs (14 atoms, spin-polarised): from 8 s (150 k-points, light settings) to 16 s (256 k-points) on 16 vCPUs, summing to 34 s.", "r²SCAN relaxation, 2 runs (spin-polarised, 5 steps): 19 s (7 atoms, 216 k-points) and 19 s (14 atoms, 108 k-points) on 16 vCPUs (Intel Xeon).", "r²SCAN single point with band energies (14 atoms, 256 k-points, bands at 88 k-points, spin-polarised): 54 s on 16 vCPUs (Intel Xeon).", "Together these used 48 vCPU-minutes."]}}